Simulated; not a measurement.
{"formula": "Al2O3", "space_group": "Pm", "property": "electric field gradients and quadrupole couplings", "method": {"name": "r²SCAN", "program": "dft", "known_error": "In our tests on 74 crystals, 83 quadrupole couplings of various elements lay typically 10% from the measured ones, and within 25% four times in five, though small ones can be far off."}, "notes": ["The gradients are for atoms at rest. Vzz is the tensor's principal value of largest size. A coupling is the size of eQVzz/h, for the isotope's tabulated quadrupole moment Q (Stone, IAEA, INDC(NDS)-0833, 2021). A site's number counts its element's sites in the structure's order.", "The remaining notes are on the crystal's structure and ground state.", "The gap in r²SCAN is typically 20 to 30% too narrow, by our tests."], "caution": "Some of these results are doubtful; see the notes after them.", "structure": {"cell": {"a": 7.202, "b": 3.043, "c": 7.588, "beta": 90.67}, "sites": [["Al", "1a", 0, 0, 0], ["Al", "1a", 0.0466, 0, 0.442], ["Al", "1a", 0.6201, 0, 0.8973], ["Al", "1a", 0.621, 0, 0.2832], ["Al", "1b", 0.3072, 0.5, 0.1398], ["Al", "1b", 0.8223, 0.5, 0.6509], ["O", "1a", 0.1584, 0, 0.2422], ["O", "1a", 0.4294, 0, 0.0456], ["O", "1a", 0.7755, 0, 0.1], ["O", "1a", 0.7873, 0, 0.4688], ["O", "1a", 0.8751, 0, 0.7879], ["O", "1b", 0.0633, 0.5, 0.5509], ["O", "1b", 0.1165, 0.5, 0.9778], ["O", "1b", 0.4982, 0.5, 0.3134], ["O", "1b", 0.5997, 0.5, 0.7742]], "relaxed_in": "r²SCAN", "starting_structure": "a calculated one from the Materials Project"}, "values": {"sites": {"Al1": {"Vzz_1e21_V_per_m2": 2.52, "asymmetry": 0.84, "Vzz_axis": "at 89° to its shortest bond (to O)", "isotope": "27Al", "quadrupole_coupling_size_MHz": 8.92, "highest_NQR_line_MHz": 2.42}, "Al2": {"Vzz_1e21_V_per_m2": 4.63, "asymmetry": 0.13, "Vzz_axis": "at 87° to its shortest bond (to O)", "isotope": "27Al", "quadrupole_coupling_size_MHz": 16.4, "highest_NQR_line_MHz": 4.91}, "Al3": {"Vzz_1e21_V_per_m2": 1.74, "asymmetry": 0.16, "Vzz_axis": "at 70° to its shortest bond (to O)", "isotope": "27Al", "quadrupole_coupling_size_MHz": 6.17, "highest_NQR_line_MHz": 1.84}, "Al4": {"Vzz_1e21_V_per_m2": 1.85, "asymmetry": 0.66, "Vzz_axis": "towards a neighbouring O", "isotope": "27Al", "quadrupole_coupling_size_MHz": 6.56, "highest_NQR_line_MHz": 1.84}, "Al5": {"Vzz_1e21_V_per_m2": -2.3, "asymmetry": 0.89, "Vzz_axis": "towards a neighbouring O", "isotope": "27Al", "quadrupole_coupling_size_MHz": 8.14, "highest_NQR_line_MHz": 2.19}, "Al6": {"Vzz_1e21_V_per_m2": 2.37, "asymmetry": 0.77, "Vzz_axis": "at 87° to its shortest bond (to O)", "isotope": "27Al", "quadrupole_coupling_size_MHz": 8.4, "highest_NQR_line_MHz": 2.31}, "O1": {"Vzz_1e21_V_per_m2": -1.43, "asymmetry": 0.66, "isotope": "17O", "quadrupole_coupling_size_MHz": 0.885, "highest_NQR_line_MHz": 0.248}, "O2": {"Vzz_1e21_V_per_m2": -3.83, "asymmetry": 0.31, "isotope": "17O", "quadrupole_coupling_size_MHz": 2.37, "highest_NQR_line_MHz": 0.698}, "O3": {"Vzz_1e21_V_per_m2": -3.06, "asymmetry": 0.66, "isotope": "17O", "quadrupole_coupling_size_MHz": 1.89, "highest_NQR_line_MHz": 0.529}, "O4": {"Vzz_1e21_V_per_m2": 0.49, "asymmetry": 0.62, "isotope": "17O", "quadrupole_coupling_size_MHz": 0.303, "highest_NQR_line_MHz": 0.085}, "O5": {"Vzz_1e21_V_per_m2": -2.71, "asymmetry": 0.32, "isotope": "17O", "quadrupole_coupling_size_MHz": 1.67, "highest_NQR_line_MHz": 0.493}, "O6": {"Vzz_1e21_V_per_m2": -3.32, "asymmetry": 0.42, "isotope": "17O", "quadrupole_coupling_size_MHz": 2.06, "highest_NQR_line_MHz": 0.598}, "O7": {"Vzz_1e21_V_per_m2": -4.36, "asymmetry": 0.04, "isotope": "17O", "quadrupole_coupling_size_MHz": 2.7, "highest_NQR_line_MHz": 0.809}, "O8": {"Vzz_1e21_V_per_m2": -4.43, "asymmetry": 0.01, "isotope": "17O", "quadrupole_coupling_size_MHz": 2.74, "highest_NQR_line_MHz": 0.823}, "O9": {"Vzz_1e21_V_per_m2": -4.47, "asymmetry": 0.31, "isotope": "17O", "quadrupole_coupling_size_MHz": 2.77, "highest_NQR_line_MHz": 0.816}}}, "ground_state": {"method": "r²SCAN", "program": "dft", "energy_above_hull_meV_per_atom": 114, "magnetic_order": "none"}, "notes_on_the_results": {"notes": ["By Löwdin's projections, Al1's p orbital along the axis of Vzz holds 0.40 electrons, and the two across it 0.39 each on average; Al2's p orbital along the axis of Vzz holds 0.34 electrons, and the two across it 0.39 each on average; Al6's p orbital along the axis of Vzz holds 0.38 electrons, and the two across it 0.41 each on average. These counts move charge from anions to cations, so they compare only between sites with like neighbours, and to about 0.03 electron. In our tests an imbalance of under 0.2 electron followed the gradient poorly.", "Where the asymmetry is near 1, Vzz's sign and axis say little.", "The remaining notes are on the crystal's structure and ground state.", "The crystal's relaxation began in space group Pm with 30 atoms in the primitive cell, and ended within 0.03 Å of a smaller cell in that group.", "The crystal lies 114 meV per atom above another structure of this formula, a measured one (COD 2300448) in space group R-3c."]}, "run_times": {"this_property": ["r²SCAN single point with electric field gradients (15 atoms, 216 k-points): 17 s on 4 vCPUs (Intel Xeon).", "r²SCAN single point (15 atoms, 216 k-points): 29 s on 4 vCPUs (Intel Xeon).", "Together these used 3.1 vCPU-minutes."]}}